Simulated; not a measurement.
{"formula": "CaScAl2", "space_group": "P4/mmm", "property": "electric field gradients and quadrupole couplings", "method": {"name": "r²SCAN", "program": "our DFT code", "known_error": "In our tests on 74 crystals, 83 quadrupole couplings of various elements lay typically 10% from the measured ones, and within 25% four times in five, though small ones can be far off."}, "notes": ["The gradients are for atoms at rest. Vzz is the tensor's principal value of largest size. A coupling is the size of eQVzz/h, for the isotope's tabulated quadrupole moment Q (Stone, IAEA, INDC(NDS)-0833, 2021)."], "caution": "Some of these results are doubtful; see the notes after them.", "values": {"sites": {"Ca": {"Vzz_1e21_V_per_m2": -0.98, "asymmetry": 0.0, "isotope": "43Ca", "quadrupole_coupling_size_MHz": 0.968, "highest_NQR_line_MHz": 0.208}, "Sc": {"Vzz_1e21_V_per_m2": 1.99, "asymmetry": 0.0, "isotope": "45Sc", "quadrupole_coupling_size_MHz": 10.6, "highest_NQR_line_MHz": 2.26}, "Al": {"Vzz_1e21_V_per_m2": -0.04, "asymmetry": 0.0, "Vzz_axis": "along c (towards a neighbouring Al)", "isotope": "27Al", "quadrupole_coupling_size_MHz": 0.143, "highest_NQR_line_MHz": 0.043}}}, "structure": {"cell": {"a": 3.507, "c": 7.178}, "sites": [["Ca", "1a", 0, 0, 0], ["Sc", "1b", 0, 0, 0.5], ["Al", "2h", 0.5, 0.5, 0.2832]], "relaxed_in": "r²SCAN", "starting_structure": "a calculated one from the Alexandria database"}, "ground_state": {"method": "r²SCAN", "program": "our DFT code", "energy_above_hull_meV_per_atom": 69, "magnetic_order": "none"}, "repeats": [{"of": "a calculation of field gradients", "report": ["Electric field gradients at Al, by VASP in r²SCAN, for the crystal at rest. Vzz is the tensor's principal value of largest size, in 10²¹ V/m², and η its asymmetry. C_Q is the size of eQVzz/h, for ²⁷Al, which has spin 5/2 and Q = +146.6 mb. Every atom is held where it was in our DFT code's calculation of the field gradients.", "Al: Vzz = −0.054 along c (towards a neighbouring Al) and η = 0, so ²⁷Al has C_Q = 0.190 MHz and its highest NQR line at 0.057 MHz.", "Vzz at other sites: Ca −0.93, Sc +2.01.", "In our tests in r²SCAN, gradients of under 10²¹ V/m² differed between the two codes by 0.09 × 10²¹ or more at one site in ten.", "The number of sites follows from the structure, which the repeat holds, so it isn't checked."]}], "notes_on_the_results": {"notes": ["By Löwdin's projections, Al's p orbital along the axis of Vzz holds 0.81 electrons, and the two across it 0.82 each on average. These counts move charge from anions to cations, so they compare only between sites with like neighbours, and to about 0.03 electron. In our tests an imbalance of under 0.2 electron followed the gradient poorly.", "At Ca and Sc, a coarser mesh of k-points may change the gradient by up to a quarter, or by 0.04 × 10²¹ V/m² where it is small."]}, "run_times": {"this_property": ["Our DFT code, r²SCAN single point with electric field gradients (4 atoms, 11,264 k-points): 11 s on 16 vCPUs (AMD EPYC).", "Our DFT code, r²SCAN single point with electric field gradients (4 atoms, 4,536 k-points): 14 s on 4 vCPUs (AMD EPYC).", "Our DFT code, r²SCAN single point (4 atoms, 2,352 k-points): 11 s on 4 vCPUs (AMD EPYC).", "Together these used 4.6 vCPU-minutes."]}}